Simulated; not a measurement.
{"formula": "Sc3CuAl3", "space_group": "Imm2", "property": "relaxed structure and formation energy", "method": {"name": "r²SCAN", "program": "dft", "known_error": "On alloys and other crystals with few anions or none in our tests, it missed measured formation enthalpies by 0.05 eV per atom and volumes by 1.5% on average. Its competing phases and elements may have used any of our builds. Put on one zero, their energies agreed within 0.13 meV per atom in nine of ten, but about one magnetic run in fifty ended in another state."}, "notes": ["A learned potential took the relaxation's first steps, and DFT finished it. No distortion of lower symmetry was looked for, except any that an order of spins or orbitals brings, so the crystal may be unstable against one.", "The hull is built from a list of measured and predicted phases of these elements, in the same method. Most of those were relaxed by a learned potential and then loosely by DFT, which in a few left the potential's cell as it was.", "In our tests the cohesive energies of 22 transition metals missed by 0.4 eV per atom on average, and a compound carries its elements' errors in proportion.", "The states at the Fermi level are averaged over about 0.1 eV.", "A label such as Sc1 counts that element's sites, in the structure's order.", "The formation energy is relative to hcp Sc (ferromagnetic in r²SCAN, unlike the real metal; the moments lower that metal by about 40 meV per Sc atom), fcc Cu and fcc Al.", "Our list of phases has no other structure of this formula, so none was compared."], "caution": "Some of these results are doubtful; see the notes after them.", "values": {"formation_energy_eV_per_atom": -0.425, "energy_above_hull_meV_per_atom": 60, "cohesive_energy_eV_per_atom": 4.25, "band_gap_eV": 0.0, "states_at_fermi_level_per_eV_per_atom": 0.66, "unenhanced_sommerfeld_coefficient_mJ_per_K2_per_mol_of_atoms": 1.56, "density_g_per_cm3": 3.53, "volume_Å3_per_atom": 18.75, "magnetic_order": "ferromagnetic", "kind_of_order_is_decided_in_this_method": false, "net_moment_μB_per_formula_unit": 0.76, "dimensions_of_bonding": 3, "is_polar": true, "nearest_neighbours_Å": {"Cu–Al": 2.43, "Al–Al": 2.61, "Sc–Cu": 2.82, "Sc–Al": 2.91}, "neighbours": {"Sc1": "2 Cu at 2.82 Å, 5 Al (4 at 2.91 and 1 at 3.02 Å) and 6 Sc (2 at 3.29 and 4 at 3.36 Å)", "Sc2": "7 Al (4 at 2.92 and 3 at 3.00 Å) and 6 Sc (2 at 3.29 and 4 at 3.36 Å)", "Sc3": "8 Al (4 at 2.97, 2 at 2.99 and 2 at 3.11 Å), 4 Cu at 3.00 Å and 2 Sc at 3.29 Å", "Cu": "3 Al (1 at 2.43 and 2 at 2.51 Å) and 6 Sc (2 at 2.82 and 4 at 3.00 Å)", "Al1": "2 Cu at 2.51 Å (120° apart) and 7 Sc (4 at 2.91, 2 at 2.99 and 1 at 3.00 Å)", "Al2": "4 Al (2 at 2.61 and 2 at 3.29 Å) and 7 Sc (4 at 2.92, 1 at 3.02 and 2 at 3.11 Å)", "Al3": "1 Cu at 2.43 Å, 2 Al at 2.61 Å and 6 Sc (4 at 2.97 and 2 at 3.00 Å)"}, "shortest_distances_of_other_pairs_Å": {"Cu–Cu": 3.29}, "lowest_mixture_of_other_formulas": [{"formula": "ScAl", "space_group": "Pbam", "share_of_atoms": 0.571, "formation_energy_eV_per_atom": -0.479, "structure_is_from": "OQMD"}, {"formula": "ScCuAl", "space_group": "P-62m", "share_of_atoms": 0.429, "formation_energy_eV_per_atom": -0.493, "structure_is_by_analogy": true}], "energy_above_that_mixture_meV_per_atom": 60}, "structure": {"cell": {"a": 3.286, "b": 4.343, "c": 18.396}, "sites": [["Sc", "2a", 0, 0, 0], ["Sc", "2a", 0, 0, 0.3932], ["Sc", "2b", 0, 0.5, 0.1924], ["Cu", "2b", 0, 0.5, 0.6246], ["Al", "2a", 0, 0, 0.5563], ["Al", "2a", 0, 0, 0.8357], ["Al", "2b", 0, 0.5, 0.7568]], "relaxed_in": "r²SCAN", "before_relaxation": {"source": "a calculated one from the Alexandria database", "space_group": "Imm2", "cell": {"a": 3.285, "b": 4.361, "c": 18.513}, "sites": [["Sc", "2a", 0, 0, 0], ["Sc", "2a", 0, 0, 0.3954], ["Sc", "2b", 0, 0.5, 0.1934], ["Cu", "2b", 0, 0.5, 0.6259], ["Al", "2a", 0, 0, 0.5565], ["Al", "2a", 0, 0, 0.8372], ["Al", "2b", 0, 0.5, 0.7585]]}}, "notes_on_the_results": {"notes": ["The magnetic order is undecided, since the lowest states are too close to rank with confidence. DFT often gives a metal weak moments that the real one lacks, so this one's may not be real."]}, "run_times": {"relaxation_and_ground_state": ["The learned potential PET-MAD, first guess at the structure, which DFT may not use (7 atoms): 11 s on 4 vCPUs (Intel Xeon).", "r²SCAN single point, 5 runs (7 atoms): from 11 s (400 k-points, light settings) to 29 s (480 k-points, spin-polarised, light settings) on 4 vCPUs (AMD EPYC), summing to 1.8 min.", "r²SCAN single point, 7 runs (spin-polarised): from 17 s (7 atoms, 720 k-points) to 35 s (14 atoms, 240 k-points, light settings) on 16 vCPUs (AMD EPYC), summing to 3.2 min.", "r²SCAN relaxation, 2 runs (spin-polarised, 4 steps): 20 s (7 atoms, 336 k-points) and 46 s (14 atoms, 360 k-points) on 16 vCPUs (AMD EPYC).", "r²SCAN single point with band energies (7 atoms, 720 k-points, bands at 282 k-points, spin-polarised): 28 s on 16 vCPUs (AMD EPYC).", "Together these used 84 vCPU-minutes."]}}